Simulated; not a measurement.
{"formula": "Ba5P", "space_group": "P4/mmm", "property": "electric field gradients and quadrupole couplings", "method": {"name": "r²SCAN", "program": "dft", "known_error": "In our tests on 74 crystals, none a known magnet or with a U, 83 quadrupole couplings lay typically 10% from the measured ones, but small ones can be far off, and in four salts with nearly degenerate d orbitals Fe's Mössbauer splittings were mostly 1.6 to 3 times too large."}, "notes": ["The gradients are for atoms at rest. Vzz is the tensor's principal value of largest size. A coupling is the size of eQVzz/h, for the isotope's tabulated quadrupole moment Q (Stone, IAEA, INDC(NDS)-0833, 2021). A site's number counts its element's sites in the structure's order.", "The gradients are those of the magnetic state, whose order, uneven filling of the orbitals or slight distortion can give a site a gradient or an asymmetry that the structure's symmetry forbids. Where it makes a site's atoms differ, the largest is given. An NQR line leaves out the hyperfine field of that order, which would split it."], "caution": "Some of these results are doubtful; see the notes after them.", "values": {"sites": {"Ba1": {"Vzz_1e21_V_per_m2": -8.34, "asymmetry": 0.0, "Vzz_axis": "along c", "isotope": "137Ba", "quadrupole_coupling_size_MHz": 47.6, "highest_NQR_line_MHz": 23.8}, "Ba2": {"Vzz_1e21_V_per_m2": 6.09, "asymmetry": 0.0, "Vzz_axis": "along c (towards a neighbouring Ba)", "isotope": "137Ba", "quadrupole_coupling_size_MHz": 34.7, "highest_NQR_line_MHz": 17.4}, "Ba3": {"Vzz_1e21_V_per_m2": -5.82, "asymmetry": 0.0, "Vzz_axis": "along c", "isotope": "137Ba", "quadrupole_coupling_size_MHz": 33.2, "highest_NQR_line_MHz": 16.6}, "P": {"Vzz_1e21_V_per_m2": 1.78, "asymmetry": 0.0}}}, "structure": {"cell": {"a": 4.116, "c": 18.736}, "sites": [["Ba", "1a", 0, 0, 0], ["Ba", "2g", 0, 0, 0.4114], ["Ba", "2h", 0.5, 0.5, 0.1962], ["P", "1d", 0.5, 0.5, 0.5]], "relaxed_in": "r²SCAN", "starting_structure": "a calculated one from the Alexandria database"}, "ground_state": {"method": "r²SCAN", "program": "dft", "energy_above_hull_meV_per_atom": 67, "magnetic_order": "antiferromagnetic"}, "notes_on_the_results": {"notes": ["At P, a coarser mesh of k-points may change the gradient by up to a quarter, or by 0.04 × 10²¹ V/m² where it is small.", "The remaining notes are on the crystal's structure and ground state.", "Only some starts reach its moments, and DFT often gives such a metal moments that the real one lacks, so this one's may not be real."]}, "run_times": {"this_property": ["r²SCAN single point with electric field gradients, 2 runs (12 atoms, spin-polarised): 74 s (144 k-points) and 1.7 min (324 k-points) on 16 vCPUs (Intel Xeon)."]}}